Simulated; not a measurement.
{"formula": "Mg2CoWO6", "space_group": "P2_1/c", "property": "effective masses", "method": {"name": "r²SCAN+U without spin–orbit coupling or phonons, as the bare bands' conductivity masses, averaged over each edge's carriers at 300 K", "program": "The DFT code and BoltzTraP2 26.3.1"}, "notes": ["A carrier's mass is the harmonic mean over directions.", "The distance to the next band is the least at one k-point, among the states within 0.1 eV of the edge.", "Spin–orbit coupling on its heavy atoms can change the masses markedly.", "The moments are held in their order, which a real crystal may have lost at 300 K. Another order, even of nearly the same energy, can halve or double a heavy mass.", "These masses can depend strongly on the U, and with the same U two codes differed by a quarter in one of our tests. Real carriers in such a crystal may hop as small polarons, which are left out.", "The remaining notes are on the crystal's structure and ground state.", "In our tests on oxides, the gap in r²SCAN with a U missed measured ones by 0.5 eV on average, and was about as often too wide as too narrow.", "r²SCAN+U can choose the wrong magnetic order, or give one to a crystal that really has none."], "caution": "Some of these results are doubtful; see the notes after them.", "values": {"electron_mass_mₑ": 4.2, "electron_masses_by_direction_mₑ": {"at 23° from the normal to the bc plane": 3.0, "along b": 3.4, "at 4° from [10−1]": 10}, "electron_density_of_states_mass_mₑ": 4.3, "effective_density_of_conduction_states_at_300_K_per_cm3": 2.3e+20, "distance_to_the_next_conduction_band_of_its_spin_eV": 0.0, "hole_mass_mₑ": 14, "hole_masses_by_direction_mₑ": {"at 11° from c": 9.6, "along b": 16, "at 11° from the normal to the bc plane": 25}, "hole_density_of_states_mass_mₑ": 19, "effective_density_of_valence_states_at_300_K_per_cm3": 2.1e+21, "distance_to_the_next_valence_band_of_its_spin_eV": 0.0}, "structure": {"cell": {"a": 5.107, "b": 5.279, "c": 9.187, "beta": 123.55}, "sites": [["Mg", "4e", 0.2243, 0.0502, 0.7308], ["Co", "2a", 0, 0, 0], ["W", "2d", 0.5, 0, 0.5], ["O", "4e", 0.1348, 0.1763, 0.4504], ["O", "4e", 0.2438, 0.701, 0.409], ["O", "4e", 0.401, 0.0856, 0.2695]], "relaxed_in": "r²SCAN+U (U = 2.3 eV on Co and 3 eV on W)", "starting_structure": "a calculated one from the Materials Project"}, "ground_state": {"method": "r²SCAN+U", "program": "dft", "energy_above_hull_meV_per_atom": 72, "magnetic_order": "antiferromagnetic"}, "notes_on_the_results": {"notes": ["The magnetic cell is twice as large as the crystal's primitive cell. That folds the bands, so the next band can be the same one, brought from another wavevector.", "The remaining notes are on the crystal's structure and ground state.", "Another structure of this formula, one from the Materials Project in space group R3, lies 41 meV per atom below the crystal."], "on_the_method": {"known_error": "We have no test on magnets or on bands as narrow as its electrons' and holes', whose masses depend strongly on the functional and the U, and whose real carriers often hop as small polarons."}}, "run_times": {"this_property": ["r²SCAN+U single point with band energies, 8 runs (40 atoms, 96 k-points, spin-polarised): from 43 s (bands at 1 k-point) to 2.8 min (bands at 277 k-points) on 16 vCPUs (AMD EPYC), summing to 14 min.", "BoltzTraP2, band interpolation and Boltzmann transport (40 atoms, 30 bands, 532 irreducible k-points): 9 s on 4 vCPUs (AMD EPYC).", "Together these used 3.8 vCPU-hours."]}}